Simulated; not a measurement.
{"formula": "In2TeO6", "space_group": "P321", "property": "point defect", "of": {"defect": "interstitial In"}, "method": {"name": "DD-RSH-CAM supercell at one k-point, with the atoms held where r²SCAN left them after a search in PBEsol, and corrected for its size", "program": "VASP 6.6.1, with our DFT code for the band gap and the permittivities, and pydefect 0.10.1 for the correction"}, "notes": ["Charges from +3 to +1 were calculated, in a supercell of 81 atoms whose images lie 10.2 Å apart. There, at one mean-value k-point, away from Γ, VASP relaxed seven defect structures with PBEsol, and then, with r²SCAN, the best at each charge that the defect held. A relaxation stops, often at its first step in the second functional, once it is predicted to gain under 4 meV more in the first or 8 meV in the second, and that gain is counted. One that runs out of steps may have up to 50 meV left. The size correction (after Kumagai and Oba) uses a static permittivity of 11.3 to 11.7 by axis.", "VASP then ran DD-RSH-CAM on three of the defect's structures and on the perfect cell, with the atoms held. Those are the states that were stable in r²SCAN or might become so, and the hybrid hasn't tested any other charge. The valence-band top is the perfect cell's highest level, moved by r²SCAN's step from its k-point to the true top, and the gap of 4.4 eV is DD-RSH-CAM's by our DFT code. These values leave out spin–orbit coupling, which hardly changes the ground state's gap. DD-RSH-CAM's share of exact exchange falls from 100% at short range to 25% at long range, which is the inverse of the crystal's electronic permittivity, and is half way between at 0.3 Å.", "Only its likeliest places were calculated, so a lower one may have been missed.", "The remaining notes are on the crystal's structure and ground state.", "The gap of an oxide of Zn, Cd, In or tetravalent Sn in r²SCAN is often half the real one."], "caution": "Some of these results are doubtful; see the notes after them.", "structure": {"cell": {"a": 8.923, "c": 4.845}, "sites": [["In", "3e", 0.3698, 0, 0], ["In", "3f", 0.7065, 0, 0.5], ["Te", "1a", 0, 0, 0], ["Te", "2d", "1/3", "2/3", 0.4913], ["O", "6g", 0.0864, 0.2059, 0.2194], ["O", "6g", 0.1285, 0.5887, 0.2677], ["O", "6g", 0.2206, 0.46, 0.7148]], "relaxed_in": "r²SCAN", "starting_structure": "a calculated one from the Materials Project"}, "values": {"stable_charges": null, "transition_levels": null}, "ground_state": {"method": "r²SCAN", "program": "our DFT code", "energy_above_hull_meV_per_atom": 0, "magnetic_order": "none"}, "notes_on_the_results": {"notes": ["Its levels in DD-RSH-CAM aren't settled, since at a charge of +2 and +1 a carrier has a wide orbital, which in so small a cell gains up to 0.4 eV too much by exchange with itself.", "Counting from the valence-band top, the study from r²SCAN's energies, in HSE06's gap of 3.1 eV, has (+3/+2) not settled; (+2/+1) not settled; (+1/0) not settled. Not all of that study's levels are settled.", "These further numbers aren't settled. By DD-RSH-CAM's own states, at +3, +2 and +1, (+3/+2) lies 0.44 eV below the conduction-band bottom, and (+2/+1) lies 0.18 eV below the conduction-band bottom. The energy of an electron in a wide orbital depends on the cell. At its one k-point, the perfect crystal's lowest empty level lies 0.88 eV above the conduction-band bottom, and the electron gains up to 0.44 eV by exchange with itself.", "The remaining notes are on the crystal's structure and ground state.", "An estimate puts this formula's other structure higher. It rests on a stored DFT result in our DFT code's r²SCAN+rVV10, shifted by a fit to the scale of our DFT code's r²SCAN. Only the shift depends on a structure that a learned potential relaxed."], "on_the_method": {"known_error": "This sort of defect wasn't checked systematically, but donors' levels deeper than 0.1 eV were 0.4 eV from measured ones on average, and anion vacancies' 0.2 eV."}}, "run_times": {"this_property": ["Our DFT code, r²SCAN DFPT permittivity and Born charges with their ground state (27 atoms, 45 k-points, further k-points of its own for the field's response): 1.7 min on 16 vCPUs (AMD EPYC).", "Our DFT code, RPA@r²SCAN dielectric matrix at one q-point with its ground state (27 atoms, 2 k-points, 1,394 empty bands, 150 eV screening cutoff): 32 s on 16 vCPUs (AMD EPYC).", "Our DFT code, DD-RSH-CAM single point (27 atoms, 36 k-points): 76 s on 16 vCPUs (AMD EPYC).", "Our DFT code, DD-RSH-CAM's screened stand-in single point with band energies (27 atoms, 36 k-points, bands at 1 k-point): 93 s on 16 vCPUs (AMD EPYC).", "Our DFT code, r²SCAN single point (27 atoms, 36 k-points): 20 s on 4 vCPUs (Intel Xeon 6975P-C).", "Our DFT code, HSE06 single point with band energies (27 atoms, 36 k-points, bands at 1 k-point): 66 s on 16 vCPUs (AMD EPYC).", "Our DFT code, r²SCAN single point with band energies (27 atoms, 72 k-points, bands at 4 k-points): 27 s on 4 vCPUs (Intel Xeon 6975P-C).", "Our DFT code, r²SCAN DFPT Γ-point phonons, permittivity and Born charges with their ground state (27 atoms, 45 k-points, further k-points of its own for the field's response): 2.2 min on 16 vCPUs (AMD EPYC).", "pydefect, finite-size charge corrections, 16 runs: 2 to 3 s each on 4 vCPUs, summing to 35 s.", "Its runs, timed or not, include those on the perfect crystal, and the semilocal search for the defect's structures."]}}